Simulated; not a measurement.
{"formula": "Nb3Co4B7", "space_group": "Cmcm", "property": "electric field gradients and quadrupole couplings", "method": {"name": "r²SCAN", "program": "dft", "known_error": "In our tests on 74 crystals, none a known magnet or with a U, 83 quadrupole couplings lay typically 10% from the measured ones, but small ones can be far off, and in four salts with nearly degenerate d orbitals Fe's Mössbauer splittings were mostly 1.6 to 3 times too large."}, "notes": ["The gradients are for atoms at rest. Vzz is the tensor's principal value of largest size. A coupling is the size of eQVzz/h, for the isotope's tabulated quadrupole moment Q (Stone, IAEA, INDC(NDS)-0833, 2021). A site's number counts its element's sites in the structure's order.", "The gradients are those of the magnetic state, whose order, uneven filling of the orbitals or slight distortion can give a site a gradient or an asymmetry that the structure's symmetry forbids. Where it makes a site's atoms differ, the largest is given. An NQR line leaves out the hyperfine field of that order, which would split it.", "The remaining notes are on the crystal's structure and ground state.", "r²SCAN puts the magnetic metals Cr, Fe and Co too low in energy beside many of their compounds, so one that has been made can seem unstable, most of all where that element is among its competing phases."], "caution": "Some of these results are doubtful; see the notes after them.", "structure": {"cell": {"a": 3.181, "b": 18.29, "c": 8.842}, "sites": [["Nb", "4c", 0, 0.1985, 0.25], ["Nb", "8f", 0, 0.0808, 0.555], ["Co", "4c", 0, 0.0419, 0.25], ["Co", "4c", 0, 0.3438, 0.25], ["Co", "8f", 0, 0.301, 0.5058], ["B", "4c", 0, 0.4549, 0.25], ["B", "8f", 0, 0.2101, 0.6449], ["B", "8f", 0, 0.3901, 0.6477], ["B", "8f", 0, 0.4845, 0.5933]], "relaxed_in": "r²SCAN", "starting_structure": "a measured one from the Crystallography Open Database"}, "values": {"sites": {"Nb1": {"Vzz_1e21_V_per_m2": -2.32, "asymmetry": 0.48, "isotope": "93Nb", "quadrupole_coupling_size_MHz": 18.0, "highest_NQR_line_MHz": 2.94}, "Nb2": {"Vzz_1e21_V_per_m2": -4.13, "asymmetry": 0.91, "isotope": "93Nb", "quadrupole_coupling_size_MHz": 31.9, "highest_NQR_line_MHz": 4.95}, "Co1": {"Vzz_1e21_V_per_m2": 2.78, "asymmetry": 0.48, "isotope": "59Co", "quadrupole_coupling_size_MHz": 28.2, "highest_NQR_line_MHz": 5.91}, "Co2": {"Vzz_1e21_V_per_m2": 1.3, "asymmetry": 0.65, "isotope": "59Co", "quadrupole_coupling_size_MHz": 13.2, "highest_NQR_line_MHz": 2.71}, "Co3": {"Vzz_1e21_V_per_m2": -2.17, "asymmetry": 0.09, "isotope": "59Co", "quadrupole_coupling_size_MHz": 22.1, "highest_NQR_line_MHz": 4.73}, "B1": {"Vzz_1e21_V_per_m2": 0.43, "asymmetry": 0.02, "Vzz_axis": "along a", "isotope": "11B", "quadrupole_coupling_size_MHz": 0.422, "highest_NQR_line_MHz": 0.211}, "B2": {"Vzz_1e21_V_per_m2": 0.44, "asymmetry": 0.25, "Vzz_axis": "at 37° to its shortest bond (to B)", "isotope": "11B", "quadrupole_coupling_size_MHz": 0.428, "highest_NQR_line_MHz": 0.216}, "B3": {"Vzz_1e21_V_per_m2": 0.41, "asymmetry": 0.14, "Vzz_axis": "along a", "isotope": "11B", "quadrupole_coupling_size_MHz": 0.399, "highest_NQR_line_MHz": 0.2}, "B4": {"Vzz_1e21_V_per_m2": -0.21, "asymmetry": 0.46, "Vzz_axis": "at 79° to its shortest bond (to B)", "isotope": "11B", "quadrupole_coupling_size_MHz": 0.206, "highest_NQR_line_MHz": 0.107}}}, "ground_state": {"method": "r²SCAN", "program": "dft", "energy_above_hull_meV_per_atom": 7, "magnetic_order": "ferromagnetic", "kind_of_order_is_decided_in_this_method": false}, "notes_on_the_results": {"notes": ["By Löwdin's projections, B1's p orbital along the axis of Vzz holds 0.90 electrons, and the two across it 0.90 each on average; B2's p orbital along the axis of Vzz holds 0.88 electrons, and the two across it 0.95 each on average; B3's p orbital along the axis of Vzz holds 0.90 electrons, and the two across it 0.89 each on average. These counts move charge from anions to cations, so they compare only between sites with like neighbours, and to about 0.03 electron. In our tests an imbalance of under 0.2 electron followed the gradient poorly.", "At Nb1, Nb2, Co1, Co2 and Co3, a coarser mesh of k-points may change the gradient by up to a quarter, or by 0.04 × 10²¹ V/m² where it is small.", "Where the asymmetry is near 1, Vzz's sign and axis say little.", "The remaining notes are on the crystal's structure and ground state.", "The magnetic order is undecided, since the lowest states are too close to rank with confidence. DFT often gives a metal weak moments that the real one lacks, so this one's may not be real."]}, "run_times": {"this_property": ["r²SCAN single point with electric field gradients, 2 runs (28 atoms, spin-polarised): 78 s (240 k-points) and 2.0 min (540 k-points) on 16 vCPUs (AMD EPYC).", "r²SCAN single point (28 atoms, 400 k-points, spin-polarised): 2.1 min on 16 vCPUs (AMD EPYC).", "Together these used 86 vCPU-minutes."]}}